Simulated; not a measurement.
{"formula": "FeRh6Ir5", "space_group": "Immm", "property": "Mössbauer parameters", "of": {"nucleus": "193Ir"}, "method": {"name": "r²SCAN", "program": "dft", "known_error": "These runs use the DFT code's usual PAW data, as the ground state did."}, "notes": ["The hyperfine field rests on the calculated magnetic order, leaves out its orbital and dipolar parts, which can be as large, and isn't given as a value. It has hardly been tested at this nucleus, and may be several times off.", "Spin–orbit coupling is left out, which can move the gradients at and beside Ir. In our tests it moved some heavy elements' by next to nothing, and Bi's in Bi₂Se₃ by over half.", "The gradients are those of the magnetic state, whose order, uneven filling of the orbitals or slight distortion can give a site a gradient or an asymmetry that the structure's symmetry forbids.", "The remaining notes are on the crystal's structure and ground state.", "r²SCAN puts the magnetic metals Cr, Fe and Co too low in energy beside many of their compounds, so one that has been made can seem unstable, most of all where that element is among its competing phases.", "r²SCAN can give a metal moments that are too large, or that the real one lacks, and can choose the wrong order."], "caution": "Some of these results are doubtful; see the notes after them.", "values": {"sites": {"Ir1": {"isomer_shift_mm_per_s": 0.55, "quadrupole_splitting_mm_per_s": -0.44, "Vzz_1e21_V_per_m2": -2.82, "asymmetry": 0.3, "Vzz_axis": "along c", "contact_hyperfine_field_T": null}, "Ir2": {"isomer_shift_mm_per_s": 0.5, "quadrupole_splitting_mm_per_s": -0.36, "Vzz_1e21_V_per_m2": -2.2, "asymmetry": 0.69, "Vzz_axis": "along c", "contact_hyperfine_field_T": null}, "Ir3": {"isomer_shift_mm_per_s": 0.56, "quadrupole_splitting_mm_per_s": 0.4, "Vzz_1e21_V_per_m2": 2.55, "asymmetry": 0.31, "Vzz_axis": "along c", "contact_hyperfine_field_T": null}}, "mean_isomer_shift_mm_per_s": 0.53}, "structure": {"cell": {"a": 3.802, "b": 7.649, "c": 11.403}, "sites": [["Fe", "2a", 0, 0, 0], ["Rh", "4h", 0, 0.2504, 0.5], ["Rh", "8l", 0, 0.2485, 0.1655], ["Ir", "2d", 0.5, 0, 0.5], ["Ir", "4i", 0, 0, 0.3322], ["Ir", "4j", 0.5, 0, 0.1648]], "relaxed_in": "r²SCAN", "starting_structure": "a calculated one from the Alexandria database"}, "ground_state": {"method": "r²SCAN", "program": "dft", "energy_above_hull_meV_per_atom": 20, "magnetic_order": "antiferromagnetic"}, "notes_on_the_results": {"notes": ["The parameters are for atoms at rest. Velocities are for the γ ray of 73 keV. The splitting has the sign of eQVzz, for the ground level's tabulated quadrupole moment Q of +751 mb (Stone, IAEA, INDC(NDS)-0833, 2021). A site's number counts its element's sites in the structure's order.", "At Ir1, a coarser mesh of k-points changes the quadrupole splitting by 0.03 mm/s.", "At Ir1 the calculation gives a contact hyperfine field of size 11.4 T.", "At Ir2 the calculation gives a contact hyperfine field of size 0.8 T.", "At Ir3 the calculation gives a contact hyperfine field of size 18.2 T.", "By Löwdin's projections in the DFT code, Ir1's d orbitals hold 7.81 electrons, and dxy + dx²−y² − (dxz + dyz)/2 − dz² is 0.00, with z along the axis of Vzz; Ir2's d orbitals hold 7.86 electrons, and dxy + dx²−y² − (dxz + dyz)/2 − dz² is +0.01, with z along the axis of Vzz; Ir3's d orbitals hold 7.89 electrons, and dxy + dx²−y² − (dxz + dyz)/2 − dz² is 0.00, with z along the axis of Vzz. These counts move charge from anions to cations, so they compare only between sites with like neighbours, and to about 0.03 electron. A positive imbalance makes Vzz more positive, but uneven p orbitals, which aren't counted, often outweigh it.", "The isomer shift is against Ir metal, from the density at the nucleus by a straight line that is fitted to the measured shifts of 7 sites. So few sites make the known error itself unsure, and five of them are complex ions, which we calculated in salts of our own choice."]}, "run_times": {"this_property": ["r²SCAN single point with electric field gradients (24 atoms, 576 k-points, spin-polarised): 4.0 min on 16 vCPUs (Intel Xeon).", "r²SCAN single point with electric field gradients on a coarser k-mesh as a check (24 atoms, 270 k-points, spin-polarised): 2.6 min on 16 vCPUs (Intel Xeon).", "r²SCAN single point (24 atoms, 270 k-points, spin-polarised): 3.5 min on 16 vCPUs (Intel Xeon).", "Together these used 2.7 vCPU-hours."]}}